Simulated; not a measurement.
{"formula": "LiYbF4", "space_group": "I4_1/a", "property": "orbital make-up of the electronic states", "method": {"name": "r²SCAN, with Löwdin's projections of the states", "program": "our DFT code", "known_error": "In our tests on 61 crystals, our DFT code and VASP agreed within 0.05 eV on a centre and 1 point on a share nine times in ten, but another choice of orbitals often changes a share by 10 to 60% of itself, and typically moves a centre by 0.1 eV, or by 0.3 for an early metal's d and 0.7 for a metal's p."}, "notes": ["Our DFT code projects the states on free atoms' orbitals, made orthogonal by Löwdin's method, and our own script averages over energy, so counts and shares are approximate.", "A shell's centre is the mean energy of the middle 80% of its filled states, over all its element's atoms, and its marks are the means around their 10% and 90% points. Its count includes its share of the bonds, so a formally empty shell has one too.", "What a shell has below the lowest energy that is counted, as in the 2s bands of N, O and F, is left out, so its count can be short.", "Energies are from the valence-band top, and states are counted down to −12 eV. A shell may have gaps between its marks, so its centre is a mean and needn't be a level. Weight in a distant band can pull a mark far out, and the centre too.", "The shares of the highest filled and the lowest empty state are means over any states that are degenerate with them. Those within 0.3 eV can differ, since a flatter band nearby can outweigh that state.", "The rest of the states lies in shells that aren't named, such as most elements' outer s, or in no orbital, as between the atoms. Most metals' empty p shells aren't projected on, so their neighbours' counts and shares take in part of that weight.", "The d shell of Yb is wide enough to take in part of the neighbours' states, so its weight in the filled states can be too high.", "These states are calculated without spin–orbit coupling, which would split Yb 4f.", "The remaining notes are on the crystal's structure and ground state.", "r²SCAN binds trivalent Yb too weakly, by about 0.6 eV for each Yb atom beyond its usual error, and divalent YbCl₂ by 0.4, in our tests against measurement. It also puts Yb's filled 4f levels too high, which narrows the gap of a compound of divalent Yb or closes it.", "Beside the open 4f shell of trivalent Ce, Eu or Yb, the gap in r²SCAN usually opens at the 4f levels, and was 4 to 8 times too narrow in our tests on five oxides.", "With spin–orbit coupling a gap in r²SCAN is usually too narrow, so it needn't be nearer the real one than the gap without.", "r²SCAN can choose the wrong magnetic order, or give one to a crystal that really has none."], "caution": "The crystal's structure or ground state is in some doubt; see the notes after the results.", "structure": {"origin_choice": 2, "cell": {"a": 5.114, "c": 10.562}, "sites": [["Li", "4a", 0, 0.25, 0.125], ["Yb", "4b", 0, 0.25, 0.625], ["F", "16f", 0.1691, 0.0296, 0.7921]], "relaxed_in": "r²SCAN", "starting_structure": "a measured one from the Crystallography Open Database"}, "values": {"filled_shells": {"Yb 5d": {"electrons_per_atom": 0.9, "centre_eV": -3.88, "lower_mark_eV": -4.5, "upper_mark_eV": -2.6}, "Yb 4f": {"electrons_per_atom": 13.0, "centre_eV": -1.05, "lower_mark_eV": -2.3, "upper_mark_eV": 0.0}, "F 2p": {"electrons_per_atom": 5.6, "centre_eV": -2.98, "lower_mark_eV": -4.3, "upper_mark_eV": -1.8}}, "shares_within_0.3_eV_of_the_valence_band_top_percent": {"Yb 4f": 96, "F 2p": 4}, "shares_within_0.3_eV_of_the_conduction_band_bottom_percent": {"Yb 4f": 96, "F 2p": 4, "the rest": 1}, "shares_of_the_highest_filled_state_percent": {"Yb 4f": 92, "F 2p": 8}, "shares_of_the_lowest_empty_state_percent": {"Yb 4f": 97, "F 2p": 3, "the rest": 1}, "other_spins_edge_below_the_valence_band_top_eV": 1.02, "other_spins_edge_above_the_conduction_band_bottom_eV": 5.83, "top_and_bottom_have_opposite_spins": false}, "ground_state": {"method": "r²SCAN", "program": "our DFT code", "energy_above_hull_meV_per_atom": 0, "magnetic_order": "ferromagnetic", "kind_of_order_is_decided_in_this_method": false}, "notes_on_the_results": {"notes": ["The remaining notes are on the crystal's structure and ground state.", "The magnetic order is undecided, since the lowest states are too close to rank with confidence.", "The gap depends on the order: in r²SCAN and on the same k-points, another state, with opposed spins and no net moment, has a gap that is 0.05 eV wider."]}, "run_times": {"this_property": ["Our DFT code, r²SCAN single point with density of states (12 atoms, 6×6×6 k-mesh, 12×12×12 k-mesh for the density of states, spin-polarised): 28 s on 16 vCPUs (AMD EPYC)."]}}